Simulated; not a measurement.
{"formula": "La2PdGa2", "space_group": "C2/m", "property": "optical response and colour of a metal", "method": {"name": "r²SCAN", "program": "dft", "known_error": "In our tests on 21 metals, its reflectance near 633 nm missed the measured one by 4 percentage points in the median, but by 19 to 28 in copper, TiN and AuAl₂, and in an earlier test by 38 in VN."}, "notes": ["The spectrum is that of independent particles, without local fields or spin–orbit coupling. The free electrons' damping isn't calculated, but taken as 0.1 eV. The transitions between bands are smeared by 0.1 eV, and their lifetimes, which would smooth peaks and dips, are left out.", "A reflectance is a flat surface's at normal incidence, and the colour is that of its mirror reflection in daylight. They and ε are means over polarisations. The film is free-standing and has that mean ε, and the sunlight is AM1.5G. The sphere is far smaller than the wavelength, and a value for a range is a mean over photon energy.", "r²SCAN misplaces the f levels of La, so the transitions from or to them are unreliable.", "The lowest plasmon is taken as the first energy at which ε₁ rises through zero with an ε₂ under 2, or under 5 if that zero is sharp. The strongest peak of energy loss can lie far higher. Over 8 eV ε₁ often grazes zero, so the plasmon can be many eV wide, and another zero could have counted. Its energy hasn't been tested against measurement."], "values": {"unscreened_plasma_energy_of_free_electrons_eV": 2.24, "least_unscreened_plasma_energy_over_polarisations_eV": 1.98, "polarisation_of_plasmon_and_onset": "in the direction in which the crystal conducts best", "lowest_plasmon_eV": 12.31, "interband_onset_eV": null, "reflectance_percent": {"450 nm": 57, "550 nm": 59, "633 nm": 57, "650 nm": 57}, "permittivity_at_633_nm": {"ε1": 0.0, "ε2": 24}, "interband_ε2": {"0.5 eV": 50, "0.75 eV": 38, "1 eV": 39, "1.25 eV": 37, "1.5 eV": 30, "2 eV": 24, "3 eV": 11, "5 eV": 7.4}, "colour_CIELAB": {"L*": 81, "a*": -2, "b*": 1, "C*": 3}, "sunlight_absorbed_by_an_opaque_piece_percent": 42, "daylight_through_a_10_nm_film_percent": 19, "width_of_hyperbolic_range_eV": 0.0, "absorption_of_a_small_sphere_in_water_um2_per_um3": {"400 to 700 nm": 15, "700 to 1350 nm": 4.2}, "mean_interband_ε2_from_800_to_2500_nm": 38}, "structure": {"cell": {"a": 11.967, "b": 4.665, "c": 9.05, "beta": 111.31}, "sites": [["La", "4i", 0.1155, 0, 0.3991], ["La", "4i", 0.1452, 0, -0.002], ["Pd", "4i", 0.2199, 0, 0.7255], ["Ga", "4i", 0.4002, 0, 0.3288], ["Ga", "4i", 0.4545, 0, 0.8461]], "relaxed_in": "r²SCAN", "starting_structure": "a calculated one from the Alexandria database"}, "ground_state": {"method": "r²SCAN", "program": "dft", "energy_above_hull_meV_per_atom": 19, "magnetic_order": "none"}, "notes_on_the_results": {"notes": ["The free electrons' plasma energy is 2.24 eV (2.6 along b, 2.1 at 7° from a and 2.0 nearly perpendicular to the ab plane). The plasmon is given for light polarised in the direction in which the crystal conducts best. That polarisation's ε₁ first rises through zero at 0.55 eV, but with an ε₂ of 45 that is too damped to count as a plasmon. The lowest zero that is sharp, or has little loss, is the plasmon at 12.31 eV.", "For light polarised in the direction in which the crystal conducts best, the ε₂ of the transitions between bands is already over 1 at 0.3 eV, the lowest energy that is looked at, so no onset is given. A clear window, in which it stays under 1 just above the plasmon, is looked for only where the plasmon lies under 5 eV.", "At 633 nm, by axis, ε is −9.1 + 29i at 39° from c, 4.6 + 20i along b and 4.6 + 25i at 17° from a. Depending on the polarisation, the reflectance runs from 50 to 65%, a contrast of 15 points.", "The absorption of a small sphere of it in water has no strong, clear peak between 0.5 and 5 eV, but rises to 73 μm² per μm³ by 5 eV. The sphere's plasmon needs ε₁ near −3.5 and a small ε₂.", "From 1.34 eV to 2.29 eV, ε₁ is negative for one polarisation and positive for another, and that is the widest of several such stretches. But to count as hyperbolic it has to be larger in size than ε₂ in both, and no such range is 0.05 eV wide. Within that stretch it comes nearest at 2.00 eV, where ε is −8.9 + 27i at 40° from c and 4.8 + 20i along b."]}, "run_times": {"this_property": ["r²SCAN single point with independent-particle optics (10 atoms, 288 k-points, 144-point k-mesh for the optics, 191 bands, k·p interpolation between the k-points): 60 s on 16 vCPUs (AMD EPYC)."]}}